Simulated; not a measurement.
{"formula": "AgScHfS4", "space_group": "Imma", "property": "Seebeck coefficient against doping and temperature", "of": {"carriers": "holes"}, "method": {"name": "Boltzmann equation at a constant relaxation time, on HSE06's bands with spin–orbit coupling, as our own script fitted them to its levels and r²SCAN's", "program": "The DFT code and BoltzTraP2 26.3.1", "known_error": "In our tests on 16 doped crystals with gaps under 1 eV in r²SCAN, it missed 66 measured coefficients by 20 μV/K in the median, and nine in ten by under 70."}, "notes": ["BoltzTraP2 interpolated the bands from 164 k-points that symmetry leaves distinct, and misses further points near the edges by about 2 meV.", "Each mass is that of one parabolic band with as many holes and the same conductivity or Seebeck coefficient.", "The values without an axis are for grains of all orientations side by side.", "While one sign of carrier conducts, the coefficient depends on how the relaxation time changes with energy, and not on its length. The second set of values has scattering in proportion to the density of states, which in doped crystals missed measurements by more, nearly always falling short, and sometimes had the wrong sign.", "Doping only moves the Fermi level in the static crystal's bands, which is crude at 10²¹ per cm³. Phonon drag and polarons are left out, and whether the crystal can be so doped or so heated isn't calculated.", "The remaining notes are on the crystal's structure and ground state.", "r²SCAN puts Cu's and Ag's filled d levels too high, so such a compound's gap is typically 0.6 to 1.1 eV too narrow, and can close."], "values": {"net_doping_per_cm3": [1e+18, 1e+19, 1e+20, 1e+21], "seebeck_coefficient_microvolt_per_K": {"300 K": [455, 265, 128, 54], "600 K": [601, 406, 230, 99], "900 K": [682, 484, 295, 132]}, "seebeck_coefficient_with_scattering_by_density_of_states_microvolt_per_K": {"300 K": [372, 183, 46, 31], "600 K": [489, 294, 125, 54], "900 K": [569, 373, 191, 75]}, "seebeck_coefficient_by_axis_microvolt_per_K": {"a": {"300 K": [439, 248, 106, 50], "600 K": [572, 377, 204, 92], "900 K": [657, 460, 273, 124]}, "b": {"300 K": [504, 316, 176, 60], "600 K": [662, 465, 277, 108], "900 K": [722, 524, 328, 142]}, "c": {"300 K": [470, 280, 138, 54], "600 K": [612, 416, 236, 98], "900 K": [687, 489, 298, 132]}}, "conductivity_over_relaxation_time_1e18_per_ohm_m_s": {"300 K": [0.048, 0.47, 4.0, 34], "600 K": [0.04, 0.39, 3.7, 33], "900 K": [0.036, 0.36, 3.5, 32]}, "conductivity_over_relaxation_time_by_axis_1e18_per_ohm_m_s": {"a": {"300 K": [0.088, 0.84, 6.1, 38], "600 K": [0.06, 0.59, 5.1, 37], "900 K": [0.048, 0.47, 4.5, 36]}, "b": {"300 K": [0.017, 0.17, 2.0, 30], "600 K": [0.022, 0.22, 2.4, 30], "900 K": [0.025, 0.26, 2.6, 29]}, "c": {"300 K": [0.04, 0.4, 3.8, 34], "600 K": [0.037, 0.37, 3.6, 33], "900 K": [0.035, 0.35, 3.4, 32]}}, "undoped_seebeck_coefficient_microvolt_per_K": {"900 K": -140}, "undoped_seebeck_coefficient_with_scattering_by_density_of_states_microvolt_per_K": {"900 K": -505}, "undoped_seebeck_coefficient_by_axis_microvolt_per_K": {"a": {"900 K": -186}, "b": {"900 K": -324}, "c": {"900 K": 180}}, "undoped_conductivity_over_relaxation_time_1e18_per_ohm_m_s": {"900 K": 0.00036}, "undoped_conductivity_over_relaxation_time_by_axis_1e18_per_ohm_m_s": {"a": {"900 K": 0.0005}, "b": {"900 K": 0.00033}, "c": {"900 K": 0.00026}}, "undoped_carriers_of_each_sign_per_cm3": {"900 K": 4300000000000000.0}, "fermi_level_below_the_valence_band_top_eV": {"300 K": [-0.07, -0.01, 0.09, 0.27], "600 K": [-0.21, -0.09, 0.04, 0.26], "900 K": [-0.39, -0.21, -0.02, 0.24]}, "conductivity_mass_in_electron_masses": {"300 K": [0.58, 0.6, 0.71, 0.83], "600 K": [0.71, 0.72, 0.76, 0.84], "900 K": [0.78, 0.79, 0.8, 0.88]}, "seebeck_mass_in_electron_masses": {"300 K": [0.74, 0.77, 1.1, 1.8], "600 K": [1.2, 1.2, 1.3, 1.8], "900 K": [1.4, 1.4, 1.5, 1.7]}, "highest_power_factor_over_relaxation_time_1e10_W_per_m_K2_s": {"300 K": 11, "600 K": 33, "900 K": 56}, "doping_at_that_power_factor_per_cm3": {"300 K": 6e+20, "600 K": 8e+20, "900 K": 9e+20}, "seebeck_coefficient_at_that_power_factor_microvolt_per_K": {"300 K": 70, "600 K": 111, "900 K": 140}, "with_a_coefficient_of_at_least_100_microvolt_per_K": {"highest_power_factor_over_relaxation_time_1e10_W_per_m_K2_s": {"300 K": 8.6}, "doping_at_that_power_factor_per_cm3": {"300 K": 2e+20}, "seebeck_coefficient_at_that_power_factor_microvolt_per_K": {"300 K": 101}}, "gap_of_these_bands_eV": 1.55}, "structure": {"cell": {"a": 7.532, "b": 7.59, "c": 10.718}, "sites": [["Ag", "4e", 0, 0.25, 0.6216], ["Sc", "4a", 0, 0, 0], ["Hf", "4c", 0.25, 0.25, 0.25], ["S", "8h", 0, 0.021, 0.2432], ["S", "8i", 0.2313, 0.25, 0.0139]], "relaxed_in": "r²SCAN", "starting_structure": "a calculated one from the Alexandria database"}, "ground_state": {"method": "r²SCAN", "program": "dft", "energy_above_hull_meV_per_atom": 0, "magnetic_order": "none"}, "notes_on_the_results": {"notes": ["The bands are r²SCAN's, corrected by a fit to HSE06's own levels at 36 k-points. Near the edges the fit misses a point that is left out of it by about 2 meV, on average.", "The bands have a gap of 1.55 eV, against a gap of 0.97 eV in r²SCAN with spin–orbit coupling.", "Within 0.3 eV of their top, the valence bands have maxima at Γ (one valley), at Γ (one valley, 0.09 eV lower) and at Γ (one valley, 0.17 eV lower).", "The undoped values hang on the gap, and the coefficient above all on the assumption that electrons and holes have the same relaxation time. At 900 K they hold only for a perfect crystal, since a real one's defects can outnumber so few carriers. At 300 and 600 K the gap is too wide for the sums to give them.", "The highest power factor is sought among the dopings of 10¹⁷ to 10²¹ per cm³ that give the coefficient the carriers' own sign, and leave the Fermi level within 0.5 eV of the gap. At 300 K its coefficient is under 100 μV/K in size, so the carriers' own conduction of heat would leave a poor thermoelectric."]}, "run_times": {"this_property": ["r²SCAN+SOC single point with band energies, 7 runs (14 atoms, 72 k-points): from 12 s (bands at 4 k-points) to 40 s (bands at 60 k-points) on 16 vCPUs, summing to 2.9 min.", "Gaussian-process model of a hybrid's correction to the bands, 3 runs: 1 s each on 4 vCPUs (Intel Xeon), summing to 3 s.", "HSE06+SOC single point with band energies, 3 runs (14 atoms, 16 k-points, light settings): from 53 s to 3.4 min (both of those: bands at 9 k-points) on 32 vCPUs (AMD EPYC), summing to 6.2 min.", "BoltzTraP2, band interpolation and Boltzmann transport (14 atoms, 7 bands, 164 irreducible k-points): 3 s on 4 vCPUs (Intel Xeon).", "BoltzTraP2, band interpolation and search for valleys (14 atoms, 7 bands, 164 irreducible k-points): 3 s on 4 vCPUs (Intel Xeon).", "Together these used 4.1 vCPU-hours."]}}